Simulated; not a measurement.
{"formula": "Zr2MnPd", "space_group": "P4/mmm", "property": "Bader charges", "method": {"name": "r²SCAN, with Bader's analysis of the density", "program": "our DFT code", "known_error": "In our tests on over 100 crystals, our DFT code's and VASP's mean charges of an element differed by 0.01 e in the median, and by about 0.3 e at most, in perchlorates, where our DFT code's match a calculation with all the electrons."}, "notes": ["A Bader charge is not an oxidation state: in a salt it's usually smaller, and in an alloy it also counts how the atoms share the space.", "Our own script averages the atoms' charges, and gives any maximum of the density on a bond between two like atoms of a non-metal or metalloid to those atoms.", "Electrons between the atoms, as in an electride, count as an atom's unless the density has a maximum there.", "The remaining notes are on the crystal's structure and ground state.", "r²SCAN can give a metal moments that are too large, or that the real one lacks, and can choose the wrong order."], "values": {"mean_charges_e": {"Zr": 1.1, "Mn": -0.8, "Pd": -1.4}, "mean_basin_volumes_Å3": {"Zr": 16.3, "Mn": 19.5, "Pd": 22.3}}, "structure": {"cell": {"a": 3.159, "c": 7.464}, "sites": [["Zr", "2g", 0, 0, 0.2512], ["Mn", "1c", 0.5, 0.5, 0], ["Pd", "1d", 0.5, 0.5, 0.5]], "relaxed_in": "r²SCAN", "starting_structure": "a calculated one from the Alexandria database"}, "ground_state": {"method": "r²SCAN", "program": "our DFT code", "energy_above_hull_meV_per_atom": 64, "magnetic_order": "ferrimagnetic"}, "run_times": {"this_property": ["Our DFT code, r²SCAN single point with Bader charges (4 atoms, 3,600 k-points, spin-polarised): 99 s on 4 vCPUs (AMD EPYC)."]}}